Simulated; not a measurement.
{"formula": "Ba6AgAu2P", "space_group": "R3", "property": "relaxed structure and formation energy", "method": {"name": "r²SCAN", "program": "dft", "known_error": "On alloys and other crystals with few anions or none in our tests, it missed measured formation enthalpies by 0.05 eV per atom and volumes by 1.5% on average. Its competing phases and elements may have used any of our builds. Put on one zero, their energies agreed within 0.13 meV per atom in nine of ten, but about one magnetic run in fifty ended in another state."}, "notes": ["A learned potential took the relaxation's first steps, and DFT finished it. No distortion of lower symmetry was looked for, except any that an order of spins or orbitals brings, so the crystal may be unstable against one.", "In our tests the cohesive energies of 22 transition metals missed by 0.4 eV per atom on average, and a compound carries its elements' errors in proportion.", "The states at the Fermi level are averaged over about 0.1 eV.", "A label such as Ba1 counts that element's sites, in the structure's order.", "The formation energy is relative to bcc Ba, fcc Ag, fcc Au and black P (measured enthalpies usually start from red P or else from white P, which lies higher)."], "structure": {"cell": {"a": 8.174, "c": 23.171}, "sites": [["Ba", "9b", 0.0016, 0.345, 0], ["Ba", "9b", 0.0076, 0.6999, 0.1719], ["Ag", "3a", 0, 0, 0.7592], ["Au", "3a", 0, 0, 0.0752], ["Au", "3a", 0, 0, 0.583], ["P", "3a", 0, 0, 0.2602]], "relaxed_in": "r²SCAN", "before_relaxation": {"source": "a calculated one from the Alexandria database", "space_group": "R3", "cell": {"a": 8.225, "c": 23.28}, "sites": [["Ba", "9b", 0.0032, 0.3467, 0], ["Ba", "9b", 0.006, 0.6985, 0.1722], ["Ag", "3a", 0, 0, 0.759], ["Au", "3a", 0, 0, 0.075], ["Au", "3a", 0, 0, 0.5829], ["P", "3a", 0, 0, 0.2598]]}}, "values": {"formation_energy_eV_per_atom": -0.631, "cohesive_energy_eV_per_atom": 3.16, "band_gap_eV": 0.0, "states_at_fermi_level_per_eV_per_atom": 0.56, "unenhanced_sommerfeld_coefficient_mJ_per_K2_per_mol_of_atoms": 1.32, "density_g_per_cm3": 5.04, "volume_Å3_per_atom": 44.69, "magnetic_order": "ferrimagnetic", "kind_of_order_is_decided_in_this_method": false, "net_moment_μB_per_formula_unit": 0.03, "dimensions_of_bonding": 3, "is_polar": true, "nearest_neighbours_Å": {"Ba–P": 3.16, "Ba–Au": 3.31, "Ba–Ag": 3.43}, "neighbours": {"Ba1": "1 P at 3.16 Å, 2 Au at 3.31 and 3.32 Å and 1 Ag at 3.44 Å", "Ba2": "1 P at 3.22 Å, 2 Au at 3.34 and 3.35 Å and 1 Ag at 3.43 Å", "Ag": "6 Ba (3 at 3.43 and 3 at 3.44 Å) [octahedron, angles 85 to 94°]", "Au1": "6 Ba (3 at 3.31 and 3 at 3.35 Å) [octahedron, angles 80 to 95°]", "Au2": "6 Ba (3 at 3.32 and 3 at 3.34 Å) [octahedron, angles 85 to 94°]", "P": "6 Ba (3 at 3.16 and 3 at 3.22 Å) [PBa₆ octahedron, angles 84 to 94°]"}, "energy_above_hull_meV_per_atom": null}, "notes_on_the_results": {"notes": ["The energy above the hull has no value, since the competing phases weren't searched for spins that no one atom holds, which could lower them too. Nor were the elements, so the formation energy may be too low. The crystal's state without spin lies at least 67 meV per atom above the hull, by our list of measured and predicted phases in the same method, and perhaps much more.", "The magnetic order is undecided, since the lowest states are too close to rank with confidence. The spin density's absolute value adds up to 1.05 μB per formula unit, and the moments within atomic spheres, without their signs, to 0.07. Before it's relaxed, this state lies 1.6 meV per atom below the one without spin, and 1.6 on a finer k-mesh. DFT often gives a metal weak moments that the real one lacks, so this one's may not be real.", "The lowest antiferromagnetic state lies 0.8 meV per atom above this one, with the full k-points and before either is relaxed.", "Its bands and formation energy have no values with spin–orbit coupling, since the run with it ended with other moments than the run without, which may or may not be the coupling's doing. Those runs have no gap, with the coupling or without it."]}, "run_times": {"relaxation_and_ground_state": ["The learned potential PET-MAD, first guess at the structure, which DFT may not use (10 atoms): 11 s on 4 vCPUs (AMD EPYC).", "r²SCAN single point, 2 runs (10 atoms): 15 s (98 k-points, light settings) and 38 s (25 k-points, spin-polarised) on 4 vCPUs (Intel Xeon).", "r²SCAN single point, 2 runs (10 atoms, 98 k-points, spin-polarised, light settings): 17 to 18 s each on 16 vCPUs (AMD EPYC).", "r²SCAN relaxation, 2 runs (10 atoms): 16 s (6×6×6 k-mesh, 2 steps) and 18 s (98 k-points, 5 steps) on 16 vCPUs (AMD EPYC).", "r²SCAN single point, 16 runs: from 58 s (20 atoms, 32 k-points, spin-polarised, light settings) to 7.8 min (10 atoms, 448 k-points, spin-polarised) on 4 vCPUs (Intel Xeon), summing to 51 min.", "r²SCAN relaxation (10 atoms, 6×6×6 k-mesh, spin-polarised, 4 steps): 12 min on 4 vCPUs (Intel Xeon).", "r²SCAN single point with band energies (10 atoms, 6×6×6 k-mesh, bands at 90 k-points, spin-polarised): 5.6 min on 4 vCPUs (Intel Xeon).", "r²SCAN single point with density of states (10 atoms, 50 k-points, 400-point k-mesh for the density of states, spin-polarised): 3.8 min on 4 vCPUs (Intel Xeon).", "r²SCAN+SOC single point with density of states (10 atoms, 50 k-points, 400-point k-mesh for the density of states): 8.9 min on 16 vCPUs (Intel Xeon).", "Together these used 7.6 vCPU-hours."]}}